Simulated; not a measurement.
{"what": "The passage of one H₂S molecule from the gas through graphene with a six-atom hole (one ring) whose 6 rim atoms each carry one H.", "series": ["Gases through graphene with a six-atom hole (one ring) whose 6 rim atoms each carry one H (the gas changes)", "H₂S through openings in graphene (the opening changes)", "H₂S through sheets with a six-atom hole (one ring) whose 6 rim atoms each carry one H (the sheet changes)"], "method": "Plane-wave PAW DFT in VASP 6.6.1, with Gaussian smearing of 0.05 eV, and a correction of the energy for the cell's dipole. Structures, and every value that names no other method, are from r²SCAN+rVV10 on a shifted 2×2 k-mesh, at its own lattice constant. Structures, paths and vibrations are on quicker settings (450 eV, coarser grids and softer datasets), and the values under energies are single points at 500 eV. At each minimum and top the next lower total moment was tried too. So was the next higher, if the free guest and the empty sheet have that much, if moments were opposed, or if the gap for turning a spin was under 1.2 eV. Where a low-lying state had two or more unpaired electrons on separate atoms, one start with those opposed was tried as well. The values of HSE06+D3(BJ), rev-vdW-DF2, RPBE+D3(0) are single points at those structures, from r²SCAN+rVV10's lowest spin state and any of another total within 0.4 eV, and not their own minima or saddles. D3 is added by the library dftd3, with no three-body term. Each value under energies includes the change that r²SCAN+rVV10 gave on a shifted 4×4 k-mesh. The periodic cell is neutral, with one guest, and the sheet free-standing, with no substrate or field. Spin is collinear, with no spin–orbit coupling. Energies are static, with no zero-point or thermal terms, except where they say so.", "search": "The learned potential PET-MAD-S 1.6 proposed the structures. It relaxed the gas from 36 random places and turns within the sheet, each at a fixed height and within 3.0 Å of the defect's middle, and from ten above it. From 4 of the lowest of those in which the gas and the sheet stayed whole, it pulled the gas out to both sides, which gave 4 whole ways through. r²SCAN+rVV10 followed the lowest 2 unlike ones from end to end, by our own optimiser: each image was relaxed across the path, with a spring to its proposed place, and the saddles of any highest humps were then converged with no spring. A saddle's order was tested only in the gas's own vibrations. Minima were relaxed in r²SCAN+rVV10 with every atom free and the cell fixed. No way was tried on which the gas comes out in pieces or changes atoms with the sheet, and reactions weren't searched for, so a lower route or minimum may exist.", "lab_check": "This kind missed four of its five marks against measurements, in r²SCAN+rVV10, one of them only for want of two rates. The barriers out of bilayer silica's cage for Ar, Kr and Xe are 1% under, 11% over and 22% over those that we infer from release temperatures on Ru (Zhong et al., Adv. Funct. Mater. 29, 1806583), so their rise from Ar to Xe is 57% too steep. Ten wells on graphene are 19% deeper in all than values scaled from graphite's, and neon's twice as deep. Three wells' heights are within 4%. Of twelve measured limits on rates through perfect sheets, ten are met, and for two we have no rate. We found no measured barrier for a known vacancy, boundary or hole, so those are unchecked.", "known_errors": "The search can miss a lower path or minimum. Eight random cases were searched again, harder and from another seed: seven gave the same within 2 meV, and one a top 16% higher. In cells 1.8 times as large, three cases on graphene and h-BN had tops and wells within 7%. The other functionals are at the main one's lattice constant, so part of their spread is strain. In graphene and h-BN, RPBE gains about 0.8 eV for each Å by which the sheet's bonds lengthen in all, which can be most of a low barrier, and rev-vdW-DF2 a third of that. On the chalcogenides that turns the relaxations' noise into up to 0.01 eV, or all of helium's well. ", "definitions": "Energies count from the free, relaxed gas and the empty sheet, unless they say otherwise. The path runs from above the sheet to below it. A height is that of the gas's centre of mass over the sheet's middle plane, as that lies about the opening. A well is a minimum in which the gas is whole, and none of its atoms lies within 1.2 times their covalent radii's sum of one of the sheet's. A minimum that fails that test counts as bonded, but for a noble gas's. The energy that is simply called the well's is that of the lowest before the path's first hump, or where the faces are alike, of any deeper one after its last, whose mirror image would come first. One within the opening is any between the first and last humps, and can lie outside the sheet. The contacts are the shortest, and the tightest for the atoms' covalent radii, and needn't be whole shells. An element's widening is the mean move, away from the gas and within the sheet's plane, of its atom that is nearest to the gas and any up to 0.3 Å further. A tilt is the angle of the line from its S to the mean of its H from the upward normal.", "empty_sheet": {"cell": "C66H6", "lattice_constant_A": 2.456, "faces_are_alike": true, "widest_straight_channel_radius_to_the_nuclei_A": 1.81, "buckling_A": 0.01, "cell_moment_muB": 0, "about": "It was relaxed from the lowest form that an earlier search, in our DFT code, had found from starts near the plain cut. One whose atoms have hopped to other sites could be lower.", "largest_move_as_the_opening_relaxed_A": 0.12}, "free_gas": {"bonds_A": ["S–H 1.340", "S–H 1.340"], "moment_muB": 0}, "energies": {"top_over_the_free_gas_eV": {"r²SCAN+rVV10": 2.92, "HSE06+D3(BJ)": 2.95, "rev-vdW-DF2": 2.75, "RPBE+D3(0)": 2.59}, "well_over_the_free_gas_eV": {"r²SCAN+rVV10": -0.32, "HSE06+D3(BJ)": -0.33, "rev-vdW-DF2": -0.28, "RPBE+D3(0)": -0.31}, "top_over_the_well_eV": {"r²SCAN+rVV10": 3.24, "HSE06+D3(BJ)": 3.28, "rev-vdW-DF2": 3.03, "RPBE+D3(0)": 2.9}}, "agreement": {"top_over_the_free_gas": "The 4 functionals span 0.36 eV (12% of r²SCAN+rVV10's value), and agree on the sign.", "well_over_the_free_gas": "The 4 functionals span 0.050 eV (16% of r²SCAN+rVV10's value), and agree on the sign."}, "the_gas's_vibrations_per_cm": {"about": "Harmonic, with the sheet held still, and negative where imaginary. Those under about 100 are within the noise.", "free": [1201, 2704, 2717], "at_the_top": [241, 273, 351, 522, 560, 1162, 2652, 2671], "along_the_path": -154}, "what_zero_point_energy_would_add_to_the_top_eV": 0.112, "rates": {"about": "Passages a second through one opening, from the gas at 1 bar, by harmonic transition-state theory with no tunnelling: the prefactor times exp(−top/kT). The prefactor has the ideal gas's free energy, and its vibrations and zero-point energy, free and at the top, with the sheet held still and soft or imaginary modes taken as at least 50 cm⁻¹. It counts one saddle, however many alike there are, and assumes that the opening is empty, so it's rough, by a factor of ten or more. A method whose rate would exceed that at which the gas arrives at the channel is left out.", "at_25_C": {"the_gas's_entropy_J_per_mol_K": 206, "log10_of_arrivals_per_s": 8.4, "log10_of_the_prefactor_per_s": 2.4, "log10_of_the_rate_per_s": {"r²SCAN+rVV10": -47.0, "HSE06+D3(BJ)": -47.5, "rev-vdW-DF2": -44.1, "RPBE+D3(0)": -41.4}, "spread_in_decades": 6.1}, "at_400_C": {"the_gas's_entropy_J_per_mol_K": 235, "log10_of_arrivals_per_s": 8.3, "log10_of_the_prefactor_per_s": 3.3, "log10_of_the_rate_per_s": {"r²SCAN+rVV10": -18.6, "HSE06+D3(BJ)": -18.8, "rev-vdW-DF2": -17.3, "RPBE+D3(0)": -16.1}, "spread_in_decades": 2.7}}, "well_before_the_top": {"height_A": 2.5, "from_the_axis_A": 0.23, "tilt_degrees": 92, "own_bonds_A": ["S–H 1.341", "S–H 1.343"], "closest_contacts_A": ["H to H 2.64", "H to H 2.69", "H to H 2.80", "H to H 2.89", "H to C 2.93", "H to C 3.01", "S to H 3.09", "S to H 3.09", "S to H 3.09", "S to H 3.11", "S to H 3.13", "S to H 3.13"], "bader_charge_e": 0.03, "largest_move_of_a_sheet_atom_A": 0.17, "cell_moment_muB": 0}, "top_of_the_path": {"height_A": 0.0, "from_the_axis_A": 0.07, "tilt_degrees": 90, "own_bonds_A": ["S–H 1.337", "S–H 1.336"], "closest_contacts_A": ["H to H 1.83", "H to H 1.84", "H to H 2.05", "H to H 2.06", "S to H 2.09", "S to H 2.09", "S to H 2.30", "S to H 2.30", "S to H 2.31", "S to H 2.31"], "bader_charge_e": 0.05, "widening_A": {"H": 0.16}, "largest_move_of_a_sheet_atom_A": 1.26, "cell_moment_muB": 0, "energy_of_deforming_the_sheet_alone_eV": 1.29}, "path": {"about": "In r²SCAN+rVV10 on the quicker settings and the coarser mesh, with the smearing's entropy. Here energies count from the first image, in which the gas is already near the sheet, at about -0.15 eV from the free gas. The images include the saddles that were climbed. The others are only roughly relaxed, on springs, and can lie a few per cent over those. Of two humps that mirror each other only one was climbed.", "images_height_A": [3.73, 3.19, 2.6, 2.6, 2.39, 1.87, 1.32, 0.81, 0.31, 0.0, -0.68, -1.2, -1.73, -2.28, -2.74, -2.8, -3.15, -3.71], "images_eV": [0.0, -0.08, -0.16, -0.06, 0.08, 0.34, 0.91, 1.84, 2.82, 3.06, 2.08, 1.08, 0.44, 0.11, 0.01, -0.08, -0.07, 0.01], "images_tilt_degrees": [101, 101, 100, 132, 145, 139, 134, 125, 107, 90, 57, 47, 45, 35, 23, 59, 81, 79], "saddles": [{"height_A": 0.0, "eV": 3.06}], "other_paths_tops_eV": [3.16]}, "structures": {"about": "Cartesian positions in Å, from r²SCAN+rVV10, of the guest and then of 24 of the sheet's atoms about its way.", "cell": [[14.737, 0.0, 0.0], [-7.368, 12.762, 0.0], [0.0, 0.0, 14.0]], "empty": ["C -1.22 3.56 0.00", "C 0.00 2.89 0.00", "C 2.47 -2.83 0.00", "C 2.50 -1.45 0.00", "C 2.50 1.45 0.00", "C 3.69 0.72 0.00", "C 1.22 3.56 0.00", "C 2.47 2.83 0.00", "C 3.69 -0.72 0.00", "C -3.69 0.72 0.00", "C -2.47 -2.83 0.00", "C -1.22 -3.56 0.00", "C -3.69 -0.72 0.00", "C -2.50 -1.45 0.00", "C -2.50 1.45 0.00", "C -2.47 2.83 0.00", "C 0.00 -2.89 0.00", "C 1.22 -3.56 0.00", "H -1.57 -0.91 0.00", "H -1.57 0.91 0.00", "H 0.00 1.81 0.00", "H 1.57 0.91 0.00", "H 1.57 -0.91 0.00", "H 0.00 -1.81 0.00"], "well_before_the_top": ["S 0.09 -0.15 2.49", "H -0.41 -1.40 2.48", "H 1.35 -0.60 2.44", "C -1.22 3.56 0.07", "C 0.00 2.89 0.07", "C 2.47 -2.83 -0.09", "C 2.50 -1.45 -0.11", "C 2.50 1.45 -0.01", "C 3.69 0.72 -0.03", "C 1.22 3.55 0.05", "C 2.47 2.83 0.02", "C 3.69 -0.72 -0.06", "C -3.69 0.72 0.04", "C -2.47 -2.83 -0.03", "C -1.22 -3.55 -0.06", "C -3.69 -0.72 0.02", "C -2.50 -1.44 -0.02", "C -2.50 1.45 0.07", "C -2.47 2.83 0.07", "C 0.00 -2.89 -0.11", "C 1.22 -3.56 -0.09", "H -1.57 -0.91 -0.02", "H -1.57 0.91 0.11", "H 0.00 1.81 0.11", "H 1.57 0.91 -0.01", "H 1.57 -0.91 -0.17", "H 0.00 -1.82 -0.15"], "top_of_the_path": ["S 0.01 0.02 0.00", "H -0.27 1.22 -0.50", "H 1.19 0.39 0.49", "C -1.21 3.59 0.57", "C 0.05 2.98 0.63", "C 2.48 -2.86 -0.64", "C 2.56 -1.49 -0.91", "C 2.55 1.53 -0.64", "C 3.72 0.75 -0.57", "C 1.23 3.56 0.15", "C 2.47 2.84 -0.15", "C 3.72 -0.72 -0.69", "C -3.72 0.72 0.64", "C -2.48 -2.85 0.12", "C -1.23 -3.57 -0.12", "C -3.72 -0.74 0.50", "C -2.54 -1.50 0.49", "C -2.57 1.48 0.91", "C -2.48 2.86 0.69", "C -0.03 -2.95 -0.48", "C 1.21 -3.59 -0.50", "H -1.63 -1.03 0.77", "H -1.69 0.96 1.25", "H 0.12 2.02 1.11", "H 1.69 1.11 -1.12", "H 1.67 -0.99 -1.25", "H -0.07 -1.92 -0.77"]}, "run_times": ["r²SCAN+rVV10 relaxations of the perfect sheet's unit in VASP, at eight lattice constants (2 atoms): 292 s on 8 vCPUs (AMD EPYC).", "r²SCAN+rVV10 relaxation in VASP, with any trials of other spin states, 6 runs (72 to 75 atoms): 612 to 1,957 s each on 16 vCPUs (AMD EPYC, Intel Xeon).", "r²SCAN+rVV10 relaxation in VASP, with any trials of other spin states (3 atoms): 152 s on 8 vCPUs (AMD EPYC).", "a search for resting places and paths, by the learned potential PET-MAD-S 1.6, 2 runs (75 atoms): 967 to 1,068 s each on 8 vCPUs (AMD EPYC).", "r²SCAN+rVV10 relaxation of one image across its path, in VASP, 35 runs (75 atoms): 367 to 1,825 s each on 16 vCPUs (AMD EPYC, Intel Xeon).", "r²SCAN+rVV10 search for a saddle in VASP, with the guest's vibrations and any trials of other spin states there, 2 runs (75 atoms): 2,111 to 3,155 s each on 16 vCPUs (AMD EPYC).", "single points in VASP, with any trials of other spin states, by r²SCAN+rVV10, rev-vdW-DF2, RPBE+D3(0), 4 runs (72 to 75 atoms): 2,180 to 3,152 s each on 16 vCPUs (AMD EPYC).", "single points in VASP, with any trials of other spin states, by r²SCAN+rVV10, HSE06+D3(BJ), 4 runs (72 to 75 atoms): 931 to 2,178 s each on 32 vCPUs (AMD EPYC, Intel Xeon).", "single points in VASP, with any trials of other spin states, by r²SCAN+rVV10 (72 atoms): 528 s on 16 vCPUs (AMD EPYC).", "the guest's vibrations by finite differences, in r²SCAN+rVV10, in VASP (3 atoms): 660 s on 8 vCPUs (AMD EPYC).", "single points in VASP, with any trials of other spin states, by r²SCAN+rVV10, rev-vdW-DF2, RPBE+D3(0) (3 atoms): 156 s on 8 vCPUs (AMD EPYC).", "single points in VASP, with any trials of other spin states, by r²SCAN+rVV10, HSE06+D3(BJ) (3 atoms): 140 s on 8 vCPUs (AMD EPYC).", "single points in VASP, with any trials of other spin states, by r²SCAN+rVV10 (3 atoms): 59 s on 8 vCPUs (AMD EPYC)."]}